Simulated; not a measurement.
{"formula": "Mg2HF3", "space_group": "Amm2", "property": "refractive index and optical absorption", "method": {"name": "r²SCAN by independent particles, moved to HSE06's gap, without excitons, local fields, phonons or spin–orbit coupling", "program": "dft", "known_error": "In our tests on 54 crystals with direct gaps over 1.2 eV, it missed the refractive index measured below the gap by 3% on average, while Abbe numbers were about a quarter too high, and absorption near the edge was often only half the measured."}, "notes": ["The onsets rest on HSE06's gap, which is too narrow in such halides, and leave out excitons, which lower a real edge and so take back part of that error. In our tests on five, that gap lay from 1.5 eV under the measured edge of absorption to 0.3 above it.", "Coordinates of k are in the reciprocal axes of the conventional cell.", "The remaining notes are on the crystal's structure and ground state.", "The gap of a halide in r²SCAN is typically 25 to 35% too narrow, by our tests."], "structure": {"cell": {"a": 3.039, "b": 6.556, "c": 6.443}, "sites": [["Mg", "2a", 0, 0, 0], ["Mg", "2b", 0.5, 0, 0.4922], ["H", "2a", 0, 0, 0.3], ["F", "2a", 0, 0, 0.6924], ["F", "4e", 0.5, 0.1971, 0.9972]], "relaxed_in": "r²SCAN", "starting_structure": "a calculated one from the Open Quantum Materials Database"}, "values": {"refractive_index_at_long_wavelengths": 1.46, "electronic_permittivity": 2.13, "refractive_index_at_589_nm": 1.47, "refractive_index_at_589_nm_by_polarisation": {"along a": 1.49, "along b": 1.45, "along c": 1.47}, "birefringence_at_long_wavelengths": 0.045, "birefringence_at_589_nm": 0.048, "abbe_number": 64, "onset_of_direct_absorption_at_1_per_μm_eV": 7.29, "onset_above_band_gap_eV": 0.0, "onset_of_direct_absorption_at_10_per_μm_eV": 7.8, "direct_absorption_at_589_nm_per_μm": 0, "efficiency_of_an_ideal_solar_cell_0.5_μm_thick_by_direct_absorption_percent": 0.0}, "ground_state": {"method": "r²SCAN", "program": "dft", "energy_above_hull_meV_per_atom": 14, "magnetic_order": "none"}, "notes_on_the_results": {"notes": ["Every transition is moved up by 0.72 eV, which makes the least direct gap 7.29 eV, as in HSE06. That is also its band gap.", "The transition across r²SCAN's least direct gap, at the zone-boundary point k = (0.5, 0, 0), is allowed: its Kane energy 2|p|²/m is 4.66 eV, as a mean over polarisations (14 along a, 0.00 along b and 0.00 along c).", "Some polarisation reaches 1 per μm at 7.29 eV, and at 8.23 eV all of them do, a spread of 0.95 eV. By axis, it is first reached at 7.29 eV along a, 8.23 eV along b and 8.23 eV along c.", "Up to 14 eV, the mean ε₂, smoothed by 0.1 eV, has peaks of 2.0 at 9.0 eV and 3.3 at 11.8 eV."]}, "run_times": {"this_property": ["HSE06 single point with band energies (6 atoms, 90 k-points, bands at 3 k-points): 4 s on 16 vCPUs (AMD EPYC).", "r²SCAN single point with independent-particle optics (6 atoms, 252 k-points, 63-point k-mesh for the optics, 39 bands, k·p interpolation between the k-points): 26 s on 4 vCPUs (Intel Xeon).", "r²SCAN single point with independent-particle optics (6 atoms, 252 k-points, 1 k-point for the optics, 13 empty bands): 9 s on 4 vCPUs (Intel Xeon).", "Together these used 3.4 vCPU-minutes."]}}